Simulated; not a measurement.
{"property": "charge levels of a point defect", "host": "diamond", "formula": "C", "space_group": "Fd-3m", "defect": "P on a site of C", "symbol": "P_C", "method": "The defects' values and the gaps are calculated by DFT, and not measured. The main ones are the hybrid HSE06's, with r²SCAN's beside them where those were obtained. The program is the DFT code, a plane-wave PAW code, at 420 eV, with one mean-value k-point in each supercell. In every functional the cell is held at r²SCAN's lattice, and the host's sites and the distances between them are r²SCAN's. At each charge r²SCAN relaxed many starts in the small cell (sites, bonds made or broken, spins and random moves), and the best of those in the main cell. HSE06 then relaxed the best few at the charges that might be stable, with further starts where a carrier might settle on one atom. In the main cell the lowest states' energies add r²SCAN's change from that k-point to a 2×2×2 mesh. Charged cells have Kumagai and Oba's correction (Phys. Rev. B 89, 195205), by our own code, with the static permittivity. Band edges are the perfect crystal's in the same functional, a hybrid's from a coarse mesh plus r²SCAN's change to a fine one, and they aren't shifted to the measured gap. As a check of the size, r²SCAN's lowest structures were relaxed again in the large cell. There is no spin–orbit coupling, dispersion term or vibrational energy. Each run's spin is collinear and fixed. Open shells with no net spin were tried only on dangling bonds in a covalent crystal, or where some moments had turned over by themselves. Holes on separate anions were mostly tried only with parallel spins, so their net spin is undecided.", "known_error": "Against 60 measured levels of pairs, most of them in Si and none a deep one in an oxide, this method's HSE06 missed by 0.09 eV on average and by at most 0.42, so close levels or spins may be in the wrong order, and 14 of the 60 came out metastable or at or beyond a band's edge. Against 18 measured binding energies HSE06 missed by 0.21 eV on average and by at most 0.74, nearly always binding too strongly. Other functionals' values weren't checked against measurements. Levels in wide-gap oxides and nitrides are probably less sure, since they move with the share of exact exchange. The large cell moved about 95% of r²SCAN's levels and bindings by 0.09 eV or less, though it tends to move a layered host's further. Searching 61 defects again, with three times the random moves, found a lower state in HSE06 for 5 of them, by 0.2 to 0.5 eV, and at 7 of 183 stable charges.", "definitions": "Each charge has the lowest sites, shape and spin that were found for it, so a level may join states on unlike sites. Levels are thermodynamic. Stable charges, structures and unlabelled values are HSE06's. A level at or just beyond an edge is of a localised state, and may lie inside the real gap, above all where HSE06's is too narrow. Another functional's values are for the same charges, from its own valence band, and may lie outside its own gap. They're left out where no such state was obtained in it, or its lowest isn't counted. A state isn't counted if a carrier has over 30% of its weight spread on the far half of the atoms, so shallow, hydrogen-like levels are missing, and such a donor or acceptor shows as charged across the gap. Nor is one in which the host breaks down at an extreme charge, by joining its anions with more holes than the parts bring or by further atoms leaving their sites, though most that have a milder charge's shape do count, as do most pairs with v_O at +2. Such states weren't searched in full. A state's energy is its cell's less the perfect cell's, with its electrons exchanged at the valence band's top and no reservoir for its atoms. Its nearest atoms are in Å from its middle. An atom's moment is the spin in its share of the cell, which can be a neighbour's dangling bond's. A small v is a vacancy.", "notes_with_values_in_HSE06_unless_they_name_another_method": [], "band_gap_eV": {"HSE06": 5.3, "r2SCAN": 4.36}, "stable_charges_in_HSE06": [1, 0], "charge_transition_levels": [{"transition": "(+1/0)", "above_valence_band_eV": {"HSE06": 4.82, "r2SCAN": 4.09, "r2SCAN_in_the_large_cell": 4.04}, "below_conduction_band_in_HSE06_eV": 0.49}], "states": [{"method": "HSE06, with r²SCAN's change to the finer mesh in its energy", "charge": 1, "stable_for_fermi_levels_eV": [0.0, 4.82], "net_spin_μB": 0, "structure": "One P lies on a 4-fold site of C, with 4 C at 1.70 Å.", "energy_eV": {"HSE06": -502.958}, "of_which_Kumagai_Oba_correction_eV": 0.407, "nearest_atoms": ["P 0.00 0.00 0.00", "C -0.98 0.98 -0.98", "C 0.98 0.98 0.98", "C -0.98 -0.98 0.98", "C 0.98 -0.98 -0.98"]}, {"method": "HSE06, with r²SCAN's change to the finer mesh in its energy", "charge": 0, "stable_for_fermi_levels_eV": [4.82, 5.3], "net_spin_μB": 1, "structure": "One P lies on a 4-fold site of C, with 4 C at 1.69 to 1.75 Å. Its largest moments, in μB, are 0.23 on P.", "energy_eV": {"HSE06": -498.14}, "of_which_Kumagai_Oba_correction_eV": 0, "nearest_atoms": ["P 0.00 0.00 0.00", "C 0.93 0.95 -1.05", "C -1.04 0.94 0.94", "C 0.93 -1.05 0.95", "C -1.01 -1.01 -1.01"]}, {"method": "HSE06, with r²SCAN's change to the finer mesh in its energy", "charge": -1, "stable_for_fermi_levels_eV": null, "net_spin_μB": 2, "structure": "One P lies on a 4-fold site of C, with 4 C at 1.69 to 1.73 Å. Its largest moments, in μB, are 0.33 on P.", "energy_eV": {"HSE06": -492.48}, "of_which_Kumagai_Oba_correction_eV": 0.141}, {"method": "HSE06, with r²SCAN's change to the finer mesh in its energy", "charge": -2, "stable_for_fermi_levels_eV": null, "net_spin_μB": 1, "structure": "One P lies on a 4-fold site of C, with 5 C at 1.66 to 1.87 Å. Of the host's other atoms, these have drawn apart: C–C from 1.54 to 2.25 Å. No atom near it has a moment of 0.1 μB.", "energy_eV": {"HSE06": -486.327}, "of_which_Kumagai_Oba_correction_eV": 0.913}], "search": {"charges_tried": [-3, -2, -1, 0, 1, 2, 3], "r2SCAN_relaxations_in_the_small_cell": 329, "r2SCAN_relaxations_in_the_main_cell": 14, "HSE06_relaxations": 6}, "host_crystal": {"lattice": "relaxed in r²SCAN", "primitive_cell_Å": ["0.0000 1.7800 -1.7800", "-1.7800 -1.7800 0.0000", "0.0000 1.7800 1.7800"], "atoms_Å": ["C -1.3350 0.4450 -1.3350", "C -0.4450 1.3350 1.3350"], "static_permittivity_in_r2SCAN_xx_yy_zz": [5.8, 5.8, 5.8], "supercells": {"small": {"atoms": 96, "nearest_image_Å": 8.7}, "main": {"atoms": 216, "nearest_image_Å": 10.7, "matrix": [[-3, 0, 3], [-3, 0, -3], [-3, -6, -3]], "k_point": [0.23, -0.23, -0.25]}, "large": {"atoms": 512, "nearest_image_Å": 14.2}}}, "run_times": ["search of many r²SCAN relaxations, four at a time, in the small cell, 7 runs (96 atoms): 142 to 647 s each on 16 vCPUs (AMD EPYC).", "r²SCAN relaxation, in the main cell, 15 runs: 29 to 159 s each on 8 vCPUs (AMD EPYC).", "HSE06 band edges, in the primitive cell (2 atoms): 8 s on 32 vCPUs (AMD EPYC).", "r²SCAN band edges, in the primitive cell, 2 runs (2 atoms): 6 to 27 s each on 32 vCPUs (AMD EPYC).", "HSE06 relaxation, in the main cell, 7 runs: 4 to 12 s each on one H100.", "r²SCAN single point, in the main cell on 2×2×2 k-points, 16 runs: 31 to 136 s each on 16 vCPUs (AMD EPYC).", "r²SCAN single point, in the main cell, 6 runs: 18 to 48 s each on 8 vCPUs (AMD EPYC).", "r²SCAN relaxation, in the large cell: 44 s on 32 vCPUs (AMD EPYC).", "r²SCAN relaxation, in the large cell, 3 runs: 5 to 11 s each on one H100."]}